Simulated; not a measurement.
{"series": "A metal's adatom takes a ligand from the terrace and desorbs (the metal and its face: Mo on Mo(110); the element that it takes: F; the atoms of that element that it already has: 1; the atoms of that element on the cell's terrace: 1)", "what_changes": "its other ligands, which are O atoms", "about": "These values are gathered from the members' own records, and the series may have further members that aren't given here. A pair of members is compared in the methods that have both. The methods disagree on it if two put it in opposite orders, each by more than any stated margin, and it's otherwise too close to tell if one is within that margin. Signs are counted likewise. A percentage is null where the mean size is within the margin. Agreement between methods doesn't show that they're right.", "quantities": [{"quantity": "the barrier to the ligand's uptake, from the lowest earlier minimum, in eV", "methods_and_checks": ["Plane-wave PAW DFT on slabs in the DFT code, with no zero-point terms. A learned potential proposed the structures, r²SCAN+rVV10 converged them, and any other method is a single point on those. This sort of step hasn't been checked against measurements. In a related check of 14 measured bonds of H, O, Cl and I atoms to metals, r²SCAN+rVV10 overbound by a mean 12% (28% in the four with a halogen), where RPBE erred by 5%. RPBE has no dispersion term, so can put a state that dispersion binds, as it does a large adsorbed molecule, far too high. The methods' agreement is therefore also counted without it. Each member's path starts from just one arrangement. So a difference of several tenths of an eV, or as much as a barrier itself, may only reflect the side from which the ligand comes, or a missed path."], "members": [{"member": "0", "note": "Its own record lists a doubt. The barrier counts from before a move of 5.3 Å to the path's start, whose own saddle wasn't located. Its path ends 0.69 eV above the lowest adsorbed product found. ", "r²SCAN+rVV10": 0.76, "rev-vdW-DF2": 0.71, "RPBE": 0.72}, {"member": "1", "note": "Its own record lists a doubt.", "r²SCAN+rVV10": 0.89, "rev-vdW-DF2": 0.81, "RPBE": 0.66}, {"member": "2", "note": "One of its adsorbed product's ligands still sits in a hollow of the terrace. The barrier counts from before a move of 2.7 Å to the path's start, whose own saddle wasn't located. Its path ends 0.23 eV above the lowest adsorbed product found. ", "r²SCAN+rVV10": 0.84, "rev-vdW-DF2": 0.81, "RPBE": 0.74}], "agreement": {"margin": 0.03, "all methods but RPBE": {"on_each_member's_sign": {"agree": 3, "disagree": 0}, "on_each_pair's_order": {"agree": 2, "disagree": 0, "too_close_to_tell": 1}}, "all methods": {"on_each_member's_sign": {"agree": 3, "disagree": 0}, "on_each_pair's_order": {"agree": 0, "disagree": 2, "too_close_to_tell": 1}}, "rev-vdW-DF2 against r²SCAN+rVV10": {"on_each_member's_sign": {"agree": 3, "disagree": 0}, "on_each_pair's_order": {"agree": 2, "disagree": 0, "too_close_to_tell": 1}, "mean_difference": -0.0533, "mean_absolute_difference_as_percent_of_the_mean_size": 6.4, "mean_absolute_difference_in_changes_between_members_as_percent_of_their_mean_size": 38.5}, "RPBE against r²SCAN+rVV10": {"on_each_member's_sign": {"agree": 3, "disagree": 0}, "on_each_pair's_order": {"agree": 0, "disagree": 2, "too_close_to_tell": 1}, "mean_difference": -0.123, "mean_absolute_difference_as_percent_of_the_mean_size": 14.9, "mean_absolute_difference_in_changes_between_members_as_percent_of_their_mean_size": 146.2}}}, {"quantity": "the reaction energy of the ligand's uptake, to the lowest adsorbed product found, in eV", "methods_and_checks": ["Plane-wave PAW DFT on slabs in the DFT code, with no zero-point terms. A learned potential proposed the structures, r²SCAN+rVV10 converged them, and any other method is a single point on those. This sort of step hasn't been checked against measurements. In a related check of 14 measured bonds of H, O, Cl and I atoms to metals, r²SCAN+rVV10 overbound by a mean 12% (28% in the four with a halogen), where RPBE erred by 5%. RPBE has no dispersion term, so can put a state that dispersion binds, as it does a large adsorbed molecule, far too high. The methods' agreement is therefore also counted without it."], "members": [{"member": "0", "note": "Its own record lists a doubt.", "r²SCAN+rVV10": -0.16, "rev-vdW-DF2": -0.22, "RPBE": -0.07}, {"member": "1", "note": "Its own record lists a doubt.", "r²SCAN+rVV10": 0.53, "rev-vdW-DF2": 0.46, "RPBE": 0.31}, {"member": "2", "note": "One of its adsorbed product's ligands still sits in a hollow of the terrace.", "r²SCAN+rVV10": 0.45, "rev-vdW-DF2": 0.34, "RPBE": 0.21}], "agreement": {"margin": 0.03, "all methods but RPBE": {"on_each_member's_sign": {"agree": 3, "disagree": 0}, "on_each_pair's_order": {"agree": 3, "disagree": 0}}, "all methods": {"on_each_member's_sign": {"agree": 3, "disagree": 0}, "on_each_pair's_order": {"agree": 3, "disagree": 0}}, "rev-vdW-DF2 against r²SCAN+rVV10": {"on_each_member's_sign": {"agree": 3, "disagree": 0}, "on_each_pair's_order": {"agree": 3, "disagree": 0}, "mean_difference": -0.08, "mean_absolute_difference_as_percent_of_the_mean_size": 21.1, "mean_absolute_difference_in_changes_between_members_as_percent_of_their_mean_size": 7.2}, "RPBE against r²SCAN+rVV10": {"on_each_member's_sign": {"agree": 3, "disagree": 0}, "on_each_pair's_order": {"agree": 3, "disagree": 0}, "mean_difference": -0.123, "mean_absolute_difference_as_percent_of_the_mean_size": 48.2, "mean_absolute_difference_in_changes_between_members_as_percent_of_their_mean_size": 47.8}}}, {"quantity": "the desorption energy of the lowest adsorbed product found, in eV", "methods_and_checks": ["Plane-wave PAW DFT on slabs in the DFT code, with no zero-point terms. A learned potential proposed the structures, r²SCAN+rVV10 converged them, and any other method is a single point on those. This sort of step hasn't been checked against measurements. In a related check of 14 measured bonds of H, O, Cl and I atoms to metals, r²SCAN+rVV10 overbound by a mean 12% (28% in the four with a halogen), where RPBE erred by 5%. RPBE has no dispersion term, so can put a state that dispersion binds, as it does a large adsorbed molecule, far too high. The methods' agreement is therefore also counted without it."], "members": [{"member": "0", "note": "Its own record lists a doubt.", "r²SCAN+rVV10": 5.2, "rev-vdW-DF2": 5.48, "RPBE": 4.21}, {"member": "1", "note": "Its own record lists a doubt.", "r²SCAN+rVV10": 4.59, "rev-vdW-DF2": 4.4, "RPBE": 3.1}, {"member": "2", "note": "One of its adsorbed product's ligands still sits in a hollow of the terrace.", "r²SCAN+rVV10": 4.54, "rev-vdW-DF2": 4.06, "RPBE": 2.5}], "agreement": {"margin": 0.03, "all methods but RPBE": {"on_each_member's_sign": {"agree": 3, "disagree": 0}, "on_each_pair's_order": {"agree": 3, "disagree": 0}}, "all methods": {"on_each_member's_sign": {"agree": 3, "disagree": 0}, "on_each_pair's_order": {"agree": 3, "disagree": 0}}, "rev-vdW-DF2 against r²SCAN+rVV10": {"on_each_member's_sign": {"agree": 3, "disagree": 0}, "on_each_pair's_order": {"agree": 3, "disagree": 0}, "mean_difference": -0.13, "mean_absolute_difference_as_percent_of_the_mean_size": 6.6, "mean_absolute_difference_in_changes_between_members_as_percent_of_their_mean_size": 115.2}, "RPBE against r²SCAN+rVV10": {"on_each_member's_sign": {"agree": 3, "disagree": 0}, "on_each_pair's_order": {"agree": 3, "disagree": 0}, "mean_difference": -1.51, "mean_absolute_difference_as_percent_of_the_mean_size": 31.5, "mean_absolute_difference_in_changes_between_members_as_percent_of_their_mean_size": 159.1}}}, {"quantity": "the reaction energy, to the product in the gas, in eV", "methods_and_checks": ["Plane-wave PAW DFT on slabs in the DFT code, with no zero-point terms. A learned potential proposed the structures, r²SCAN+rVV10 converged them, and any other method is a single point on those. This sort of step hasn't been checked against measurements. In a related check of 14 measured bonds of H, O, Cl and I atoms to metals, r²SCAN+rVV10 overbound by a mean 12% (28% in the four with a halogen), where RPBE erred by 5%. RPBE has no dispersion term, so can put a state that dispersion binds, as it does a large adsorbed molecule, far too high. The methods' agreement is therefore also counted without it."], "members": [{"member": "0", "note": "Its own record lists a doubt.", "r²SCAN+rVV10": 5.03, "rev-vdW-DF2": 5.26, "RPBE": 4.13}, {"member": "1", "note": "Its own record lists a doubt.", "r²SCAN+rVV10": 5.12, "rev-vdW-DF2": 4.86, "RPBE": 3.4}, {"member": "2", "note": "One of its adsorbed product's ligands still sits in a hollow of the terrace.", "r²SCAN+rVV10": 4.99, "rev-vdW-DF2": 4.4, "RPBE": 2.71}], "agreement": {"margin": 0.03, "all methods but RPBE": {"on_each_member's_sign": {"agree": 3, "disagree": 0}, "on_each_pair's_order": {"agree": 2, "disagree": 1}}, "all methods": {"on_each_member's_sign": {"agree": 3, "disagree": 0}, "on_each_pair's_order": {"agree": 2, "disagree": 1}}, "rev-vdW-DF2 against r²SCAN+rVV10": {"on_each_member's_sign": {"agree": 3, "disagree": 0}, "on_each_pair's_order": {"agree": 2, "disagree": 1}, "mean_difference": -0.207, "mean_absolute_difference_as_percent_of_the_mean_size": 7.1, "mean_absolute_difference_in_changes_between_members_as_percent_of_their_mean_size": 630.8}, "RPBE against r²SCAN+rVV10": {"on_each_member's_sign": {"agree": 3, "disagree": 0}, "on_each_pair's_order": {"agree": 2, "disagree": 1}, "mean_difference": -1.63, "mean_absolute_difference_as_percent_of_the_mean_size": 32.4, "mean_absolute_difference_in_changes_between_members_as_percent_of_their_mean_size": 1061.5}}}]}